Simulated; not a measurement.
{"formula": "Sr6Au2Zn", "space_group": "Fmmm", "property": "Bader charges", "method": {"name": "r²SCAN+rVV10, with Bader's analysis of the density", "program": "our DFT code", "known_error": "In our tests on over 100 crystals, our DFT code's and VASP's mean charges of an element differed by 0.01 e in the median, and by about 0.3 e at most, in perchlorates, where our DFT code's match a calculation with all the electrons."}, "notes": ["Sites are numbered by element in the order of the structure's list, and are given only where an element's atoms differ by 0.05 e or more.", "A Bader charge is not an oxidation state: in a salt it's usually smaller, and in an alloy it also counts how the atoms share the space.", "Our own script averages the atoms' charges, and gives any maximum of the density on a bond between two like atoms of a non-metal or metalloid to those atoms.", "Electrons between the atoms, as in an electride, count as an atom's unless the density has a maximum there.", "The values leave out spin–orbit coupling."], "structure": {"cell": {"a": 5.478, "b": 14.208, "c": 16.473}, "sites": [["Sr", "8h", 0, 0.3693, 0], ["Sr", "16m", 0, 0.127, 0.1692], ["Au", "8i", 0, 0, 0.3383], ["Zn", "4a", 0, 0, 0]], "relaxed_in": "r²SCAN+rVV10", "starting_structure": "a calculated one from the Alexandria database"}, "values": {"mean_charges_e": {"Sr": 0.97, "Au": -2.04, "Zn": -1.77}, "charges_of_unlike_sites_e": {"Sr1": 1.02, "Sr2": 0.95}, "mean_basin_volumes_Å3": {"Sr": 29.8, "Au": 47.4, "Zn": 46.7}}, "ground_state": {"method": "r²SCAN+rVV10", "program": "our DFT code", "energy_above_hull_meV_per_atom": 41, "magnetic_order": "none"}, "run_times": {"this_property": ["Our DFT code, r²SCAN+rVV10 single point with Bader charges (9 atoms, 324 k-points): 16 s on 16 vCPUs (AMD EPYC)."]}}